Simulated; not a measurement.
{"formula": "NbVCr", "space_group": "Imma", "property": "surface energy and work function", "of": {"face": "(1 0 1)", "terminations": ["Nb, with Cr at 0.50 Å beneath it as cut", "V2Cr, with Nb at 1.51 Å beneath it as cut"]}, "method": {"name": "r²SCAN on a slab", "program": "dft"}, "notes": ["The cut breaks 27.9 Nb–V (2.89 to 2.92 Å), 13.9 Nb–Cr (2.89 to 2.94 Å), 9.3 V–Cr (2.48 Å), 4.6 Cr–Cr (2.46 Å) and 4.6 Nb–Nb (3.03 Å) bonds per nm², for the two new faces together.", "The slab's two sides differ, so its energy and stress are their means, and any pair of numbers is in the order of the terminations.", "The slab is bare and stoichiometric. A learned potential (PET-OMat) chose its cut and starting positions, from which r²SCAN relaxed it, with its middle held.", "The remaining notes are on the crystal's structure and ground state.", "r²SCAN puts the magnetic metals Cr, Fe and Co too low in energy beside many of their compounds, so one that has been made can seem unstable, most of all where that element is among its competing phases."], "caution": "Some of these results are doubtful; see the notes after them.", "values": {"mean_surface_energy_J_per_m2": null, "work_function_eV": null}, "structure": {"cell": {"a": 4.914, "b": 5.039, "c": 6.996}, "sites": [["Nb", "4e", 0, 0.25, 0.6238], ["V", "4a", 0, 0, 0], ["Cr", "4c", 0.25, 0.25, 0.25]], "relaxed_in": "r²SCAN", "starting_structure": "a calculated one from the Materials Project", "slab": {"atoms": 18, "thickness_A": 12.1, "surface_cell": {"a": 4.96, "b": 4.96, "gamma": 119.0}}}, "ground_state": {"method": "r²SCAN", "program": "dft", "energy_above_hull_meV_per_atom": 23, "magnetic_order": "antiferromagnetic", "kind_of_order_is_decided_in_this_method": false}, "notes_on_the_results": {"notes": ["Those differ slightly, which adds to the error of any difference between the runs, and can by itself fail a check.", "The slab, or the cell that it's set against, may not have kept the crystal's state of spins and orbitals. So its figures are unreliable, and none is given as a value.", "The remaining notes are on the crystal's structure and ground state.", "The magnetic order is undecided, since the lowest states are too close to rank with confidence. DFT often gives a metal weak moments that the real one lacks, so this one's may not be real."], "on_the_method": {"known_error": "None applies, since it gives no value."}}, "run_times": {"this_property": ["The learned potential PET-OMat, first guess at the structure, which DFT may not use (6 atoms): 8 s on 4 vCPUs (Intel Xeon).", "The learned potential PET-OMat, screening and relaxations of candidate slabs, 4 runs (at most 96 atoms): from 31 s (1 face) to 2.8 min (12 faces) on 16 vCPUs, summing to 4.5 min.", "r²SCAN relaxation in a fixed cell, 2 runs (spin-polarised, cell with vacuum, 8 steps): 3.1 min (18 atoms, 64 k-points) and 4.5 min (36 atoms, 32 k-points) on 16 vCPUs (AMD EPYC).", "r²SCAN single point, 12 runs (spin-polarised): from 62 s (6 atoms, 2,057 k-points) to 4.1 min (6 atoms, 2,299 k-points) on 16 vCPUs, summing to 26 min.", "r²SCAN relaxation in a fixed cell, with its SCF unconverged (18 atoms, 64 k-points, spin-polarised, cell with vacuum, 1 step): 11 min on 16 vCPUs (AMD EPYC).", "r²SCAN relaxation in a fixed cell, 2 runs (18 atoms, 64 k-points, spin-polarised, cell with vacuum, 9 steps): 27 to 42 min each on 16 vCPUs (AMD EPYC).", "Together these used 32 vCPU-hours.", "These runs were for 4 cuts of its faces together."]}}